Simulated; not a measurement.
{"formula": "SrAuZn", "space_group": "C2/m", "property": "relaxed structure and formation energy", "method": {"name": "r²SCAN", "program": "dft", "known_error": "On alloys and other crystals with few anions or none in our tests, it missed measured formation enthalpies by 0.05 eV per atom and volumes by 1.5% on average. Its competing phases and elements may have used any of our builds. Put on one zero, their energies agreed within 0.13 meV per atom in nine of ten, but about one magnetic run in fifty ended in another state."}, "notes": ["A learned potential took the relaxation's first steps, and DFT finished it. No distortion of lower symmetry was looked for, except any that an order of spins or orbitals brings, so the crystal may be unstable against one.", "The values with spin–orbit coupling rest on a further run, with no atom moved. All the others leave it out.", "The hull is built from a list of measured and predicted phases of these elements, in the same method. Most of those were relaxed by a learned potential and then loosely by DFT, which in a few left the potential's cell as it was.", "In our tests the cohesive energies of 22 transition metals missed by 0.4 eV per atom on average, and a compound carries its elements' errors in proportion.", "The states at the Fermi level are averaged over about 0.1 eV.", "The formation energy is relative to fcc Sr (ferromagnetic in r²SCAN, unlike the real metal; the moments lower that metal by about 8 meV per Sr atom), fcc Au and hcp Zn."], "values": {"formation_energy_eV_per_atom": -0.584, "energy_above_hull_meV_per_atom": 33, "cohesive_energy_eV_per_atom": 2.81, "band_gap_eV": 0.0, "states_at_fermi_level_per_eV_per_atom": 0.5, "unenhanced_sommerfeld_coefficient_mJ_per_K2_per_mol_of_atoms": 1.18, "density_g_per_cm3": 8.1, "volume_Å3_per_atom": 23.91, "magnetic_order": "none", "formation_energy_with_spin_orbit_eV_per_atom": -0.593, "band_gap_with_spin_orbit_eV": 0.0, "states_at_fermi_level_with_spin_orbit_per_eV_per_atom": 0.48, "dimensions_of_bonding": 3, "is_polar": false, "nearest_neighbours_Å": {"Au–Zn": 2.63, "Sr–Au": 3.23}, "neighbours": {"Sr": "6 Au at 3.23 to 3.45 Å, 6 Zn at 3.25 to 3.46 Å and 4 Sr (1 at 3.79 and 3 at 4.03 Å)", "Au": "3 Zn (2 at 2.63 and 1 at 2.92 Å), 1 Au at 3.05 Å and 6 Sr at 3.23 to 3.45 Å", "Zn": "3 Au (2 at 2.63 and 1 at 2.92 Å), 1 Zn at 2.82 Å and 6 Sr at 3.25 to 3.46 Å"}, "lowest_mixture_of_other_formulas": [{"formula": "SrAu", "space_group": "P2_1/m", "share_of_atoms": 0.507, "formation_energy_eV_per_atom": -0.822, "structure_is_from": "the Materials Project"}, {"formula": "Sr4Zn51", "space_group": "R-3", "share_of_atoms": 0.274, "formation_energy_eV_per_atom": -0.219, "structure_is_from": "the Materials Project"}, {"formula": "Sr3Au4Zn4", "space_group": "Immm", "share_of_atoms": 0.219, "formation_energy_eV_per_atom": -0.598, "structure_is_from": "OQMD"}], "energy_above_that_mixture_meV_per_atom": 24}, "structure": {"cell": {"a": 11.02, "b": 4.572, "c": 7.671, "beta": 132.07}, "sites": [["Sr", "4i", 0.0473, 0, 0.3034], ["Au", "4i", 0.3227, 0, 0.2672], ["Zn", "4i", 0.3361, 0, 0.8995]], "relaxed_in": "r²SCAN", "before_relaxation": {"source": "a calculated one from the Alexandria database", "space_group": "C2/m", "cell": {"a": 11.064, "b": 4.694, "c": 7.686, "beta": 132.32}, "sites": [["Sr", "4i", 0.0475, 0, 0.303], ["Au", "4i", 0.3241, 0, 0.2687], ["Zn", "4i", 0.3362, 0, 0.9007]]}}, "notes_on_the_results": {"notes": ["The crystal lies 33 meV per atom above another structure of this formula, one from Alexandria in space group P-6m2. That structure has a formation energy of −0.617 eV per atom and 25.1 Å³ per atom, and is listed with 3 atoms in its primitive cell. On its own mesh of k-points, that structure's gap is zero in r²SCAN.", "No lower state came from starting with parallel spins."]}, "run_times": {"relaxation_and_ground_state": ["The learned potential PET-MAD, first guess at the structure, which DFT may not use (6 atoms): 12 s on 4 vCPUs (AMD EPYC).", "r²SCAN single point, 5 runs (6 atoms): from 11 s (240 k-points, light settings) to 39 s (672 k-points) on 4 vCPUs (Intel Xeon), summing to 1.9 min.", "r²SCAN relaxation, 2 runs (6 atoms): 8 s (672 k-points, 4 steps) and 16 s (288 k-points, 7 steps) on 16 vCPUs.", "r²SCAN single point with band energies (6 atoms, 320 k-points, bands at 404 k-points): 6 s on 16 vCPUs (AMD EPYC).", "r²SCAN single point with density of states (6 atoms, 144 k-points, 1,152-point k-mesh for the density of states): 5 s on 16 vCPUs (AMD EPYC).", "r²SCAN+SOC single point with density of states (6 atoms, 144 k-points, 1,152-point k-mesh for the density of states): 15 s on 16 vCPUs (AMD EPYC).", "Together these used 22 vCPU-minutes."]}}